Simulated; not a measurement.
{"fragment": "CHOH", "formula": "CH2O", "covered_by": "Cl*, 6 in the cell, or 5.6 a nm²", "face": "Rh(211)", "about": "Part of a network of reactions for the thermal atomic layer deposition of Rh on itself. The slab was cut from the crystal at rev-vdW-DF2's lattice (a = 3.811 Å), and is 8.4 Å thick, with its lowest 50% of atoms held. It has (111) terraces three atoms wide, between (100) steps. In rev-vdW-DF2's tests of this slab with Cl, CO and an adatom, a finer k-mesh than the energies' moved an energy of adsorption by up to 0.02 eV (1.3%), a wider cell (where the site was the same) by 0.006 eV (0.4%), and more held layers by 0.03 eV (1.7%), where the percentages are of those energies' mean size. The clean slab has no moment in rev-vdW-DF2, but r²SCAN+rVV10 has a magnetic state that is 2 meV an atom lower, which isn't used.", "method": "Plane-wave PAW DFT in our DFT code. rev-vdW-DF2 made the structures and vibrations, from starts that learned potentials proposed, and r²SCAN+rVV10, optB88-vdW and RPBE are single points on those structures. optB88-vdW is close kin to rev-vdW-DF2, so their agreement shows little. RPBE has no dispersion, so it binds large fragments too weakly, to the slab and to each other. A star marks what is adsorbed. Energies are electronic, with no zero-point energy unless they say so. PET-MAD ran with D3 dispersion. The slab is Rh72, with its lowest 36 atoms held, in a cell of 1.07 nm² by 25 Å, with a dipole correction. Its k-mesh is 2×2 shifted for structures and 3×3 for energies, which are extrapolated from a Gaussian smearing of 0.2 eV. Each energy had a search for lower electronic states. rev-vdW-DF2's also tested for a magnet, and the other methods have spin only where it found one. In a bond or a structure the slab's atoms are marked (s) and the layer's (l), and z is from the slab's highest atom under the layer alone. Atoms count as bonded within 1.22 times the sum of their covalent radii plus 0.1 Å, and hollows of different stacking aren't told apart. Wavenumbers are with the slab held still, so by the reduced mass the stretch of a bond to one of its atoms is too low, by up to about half where that atom is much the lighter. The layer is held still too, so the stretch of a heavy atom's bond to one of its light atoms can be several times too low. The layer's copies are spectators, and whatever the equation names is added to them. Every structure has that same count, which stay whole on the slab but are arranged anew, and its energy is taken against the layer alone, as its own search arranged it, which needn't be the lowest way. What is added can squeeze the spectators into the rest of a small cell, which can cost more than on a wide face at this coverage. Only a metal atom that is added, bare or in a complex, may bond to spectators, and not if one of its ligands is their like. Any other bond to one counts as another species, and so as another step. Whether such a layer would form, or last at a process's temperature, isn't tested here.", "the_layer_alone_in_rev-vdW-DF2": {"copies_by_their_bonds": {"Cl to 3 Rh": 3, "Cl to 2 Rh": 3}}, "known_errors": ["Against 9 binding energies of H, O and small molecules on Ru, Rh and Ir, derived from measurements, the mean absolute error was 0.33 eV (29% of the mean size) in rev-vdW-DF2, 0.49 (43%) in r²SCAN+rVV10, 0.33 (29%) in optB88-vdW and 0.29 (25%) in RPBE. In rev-vdW-DF2, all of them were too strong. RPBE's error is mostly that of NH₃ and two alkanes, which it binds too weakly or not at all. In rev-vdW-DF2, 7 differences between them of over 0.2 eV (0.61 on average) were 25% off, and 100% had the right sign. So rev-vdW-DF2 missed our pass mark (0.2 eV and 25%, with differences under 50% off and 85% right in sign). Trends between faces are barely tested. No measured case had a halogen, a precursor or a large ligand, or was on Mo or a compound.", "That check is of clean faces. Among spectators only two values were checked, water's binding among O on Ru and CO's barrier to burning among O on Rh (with 0.44 of a layer, against the measured 0.5), and the mean absolute error was 0.18 eV (20% of the mean size) in rev-vdW-DF2, 0.33 (37%) in r²SCAN+rVV10, 0.18 (21%) in optB88-vdW and 0.27 (30%) in RPBE. These are too few for a pass.", "A lower arrangement may exist. A fragment that is no step's reactant has seldom had such a start.", "Of 161 random states and tops on covered faces, a search twice as long from another seed found one lower by over 0.1 eV for 29 (18%), by 1.12 eV at most, and only a higher one for 25. It found one for 1 of the 2 that had none.", "In 14 random cases with no spin in the narrower cells, VASP's r²SCAN+rVV10 gave the saddles' heights over their two ends within 0.008 eV of this program's on average (1.0% of their mean size), and 0.04 eV at worst."], "search": "The learned potential PET-MAD relaxed 68 starts, and then 32 changes to the lowest. Some were set aside, as it bonded to a spectator (1 start). Another learned potential relaxed the lowest again. DFT relaxed 5 of the proposed structures.", "reaction": "CH4(g) + H2O(g) → CHOH* + 2 H2(g)", "its_energy_eV": {"covered": {"rev-vdW-DF2": 1.16, "r²SCAN+rVV10": 1.16, "optB88-vdW": 1.18, "RPBE": 2.06, "range": "0.90 eV, 65% of their mean size (0.02 eV without RPBE)", "signs": "agree"}, "clean": {"rev-vdW-DF2": 0.75, "r²SCAN+rVV10": 0.8, "optB88-vdW": 0.75, "RPBE": 1.4}}, "rise_from_the_clean_face_eV": {"rev-vdW-DF2": 0.41, "r²SCAN+rVV10": 0.36, "optB88-vdW": 0.43, "RPBE": 0.66, "range": "0.30 eV, 65% of their mean size (0.07 eV without RPBE)", "signs": "agree"}, "in_rev-vdW-DF2": {"bonded": "C to 2 Rh", "bonded_on_the_clean_face": "C to 2 Rh", "bonds_to_the_slab_Å": {"C1–Rh(s)": [2.02, 2.06]}, "own_bonds_Å": {"C1–H2": 1.1, "C1–O3": 1.34, "O3–H4": 0.99}, "bader_charge_e": 0.01, "bader_charges_e": {"C1": 0.44, "H2": 0.08, "O3": -1.06, "H4": 0.55}, "work_function_eV": {"the_layer_alone": 5.68, "with_it": 5.57}, "wavenumbers_cm-1": "101 171 272 415 508 524 904 1129 1197 1338 2947 3302", "to_the_nearest_spectators_Å": ["H4–Cl(l) 2.70", "C1–Cl(l) 3.10", "C1–Cl(l) 3.20"], "structure_Å": "C1 0.00 0.00 1.49; H2 -0.37 -0.55 2.38; O3 0.62 1.11 1.91; H4 0.94 1.63 1.14; Rh(s) 0.83 -1.31 0.14; Rh(s) -1.36 0.14 0.01; Cl(l) 3.63 1.87 1.23; Cl(l) 2.63 -1.64 1.68; Cl(l) -3.19 0.24 1.62"}, "doubts": ["Some of these results are doubtful; see the notes after them."], "notes_on_the_results": {"doubts": ["In rev-vdW-DF2 1 of 5 starts of CHOH* on the clean face didn't stay as they were. The lowest of those became COH* + H*, 0.42 eV below the given state, which may be short-lived."]}, "run_times": ["a search for a fragment's layers with the learned potential PET-MAD (90 atoms): 3,252 s on 16 vCPUs (AMD EPYC).", "anneals by molecular dynamics, and relaxations with a learned potential, and not DFT (78 atoms): 102 s on one shared H100.", "relaxations with a learned potential, and not DFT, 2 runs (78 to 82 atoms): 1 s each on one shared H100.", "rev-vdW-DF2 relaxation of a slab in our DFT code, 10 runs (78 to 82 atoms): 85 to 150 s each on 16 vCPUs (AMD EPYC, Intel Xeon).", "rev-vdW-DF2 single point on a slab in our DFT code, with a search for lower electronic states, 3 runs (78 to 82 atoms): 26 to 706 s each on 16 vCPUs (AMD EPYC).", "a search for a fragment's poses with the learned potential PET-MAD (76 atoms): 227 s on 16 vCPUs (Intel Xeon).", "a search for a fragment's poses among spectators with the learned potential PET-MAD (82 atoms): 434 s on 16 vCPUs (AMD EPYC).", "r²SCAN+rVV10 single point on a slab in our DFT code, with a search for lower electronic states, 2 runs (78 to 82 atoms): 156 to 249 s each on 16 vCPUs (AMD EPYC).", "optB88-vdW single point on a slab in our DFT code, with a search for lower electronic states, 2 runs (78 to 82 atoms): 54 to 74 s each on 16 vCPUs (AMD EPYC).", "RPBE single point on a slab in our DFT code, with a search for lower electronic states, 2 runs (78 to 82 atoms): 40 to 60 s each on 16 vCPUs (AMD EPYC).", "rev-vdW-DF2 force constants of an adsorbate by finite differences in our DFT code (82 atoms): 332 s on 16 vCPUs (AMD EPYC)."]}